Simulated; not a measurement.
{"formula": "Ti6MnTe2", "space_group": "P-62m", "property": "relaxed structure and formation energy", "method": {"name": "r²SCAN", "program": "dft", "known_error": "On magnetic metals in our tests, it missed measured formation enthalpies by 0.08 eV per atom and volumes by 2% on average. Its competing phases and elements may have used any of our builds. Put on one zero, their energies agreed within 0.13 meV per atom in nine of ten, but about one magnetic run in fifty ended in another state."}, "notes": ["A learned potential took the relaxation's first steps, and DFT finished it. No distortion of lower symmetry was looked for, except any that an order of spins or orbitals brings, so the crystal may be unstable against one.", "The values with spin–orbit coupling rest on a further run, with no atom moved and the spins started along c. All the others leave it out.", "The hull is built from a list of measured and predicted phases of these elements, in the same method. Most of those were relaxed by a learned potential and then loosely by DFT, which in a few left the potential's cell as it was.", "In our tests the cohesive energies of 22 transition metals missed by 0.4 eV per atom on average, and a compound carries its elements' errors in proportion.", "The states at the Fermi level are averaged over about 0.1 eV.", "A label such as Ti1 counts that element's sites, in the structure's order.", "Our list of phases has no other structure of this formula, so none was compared.", "r²SCAN can give a metal moments that are too large, or that the real one lacks, and can choose the wrong order."], "values": {"formation_energy_eV_per_atom": -0.381, "energy_above_hull_meV_per_atom": 40, "cohesive_energy_eV_per_atom": 4.37, "band_gap_eV": 0.0, "states_at_fermi_level_per_eV_per_atom": 0.68, "unenhanced_sommerfeld_coefficient_mJ_per_K2_per_mol_of_atoms": 1.59, "density_g_per_cm3": 6.25, "volume_Å3_per_atom": 17.65, "magnetic_order": "ferromagnetic", "kind_of_order_is_decided_in_this_method": true, "net_moment_μB_per_formula_unit": 2.82, "formation_energy_with_spin_orbit_eV_per_atom": -0.376, "band_gap_with_spin_orbit_eV": 0.0, "states_at_fermi_level_with_spin_orbit_per_eV_per_atom": 0.67, "dimensions_of_bonding": 3, "is_polar": false, "nearest_neighbours_Å": {"Ti–Mn": 2.46, "Ti–Te": 2.81}, "neighbours": {"Ti1": "4 Te at 2.82 Å, 1 Mn at 2.89 Å and 6 Ti (4 at 3.07 and 2 at 3.15 Å)", "Ti2": "2 Mn at 2.46 Å (91° apart), 2 Te at 2.81 Å and 8 Ti (2 at 2.98, 4 at 3.07 and 2 at 3.15 Å)", "Mn": "9 Ti (6 at 2.46 and 3 at 2.89 Å)", "Te": "9 Ti (3 at 2.81 and 6 at 2.82 Å)"}, "shortest_distances_of_other_pairs_Å": {"Mn–Mn": 3.53}, "lowest_mixture_of_other_formulas": [{"formula": "Ti5Te4", "space_group": "I4/m", "share_of_atoms": 0.5, "formation_energy_eV_per_atom": -0.788, "structure_is_from": "the Materials Project"}, {"formula": "Ti", "share_of_atoms": 0.278}, {"formula": "TiMn", "space_group": "Pm-3m", "share_of_atoms": 0.222, "formation_energy_eV_per_atom": -0.124, "structure_is_by_analogy": true}], "energy_above_that_mixture_meV_per_atom": 40}, "structure": {"cell": {"a": 7.212, "c": 3.526}, "sites": [["Ti", "3f", 0.4001, 0, 0], ["Ti", "3g", 0.7618, 0, 0.5], ["Mn", "1a", 0, 0, 0], ["Te", "2d", "1/3", "2/3", 0.5]], "relaxed_in": "r²SCAN", "before_relaxation": {"source": "a calculated one from the Open Quantum Materials Database", "space_group": "P-62m", "cell": {"a": 7.3, "c": 3.396}, "sites": [["Ti", "3f", 0.3883, 0, 0], ["Ti", "3g", 0.7608, 0, 0.5], ["Mn", "1a", 0, 0, 0], ["Te", "2d", "1/3", "2/3", 0.5]]}}, "notes_on_the_results": {"notes": ["Through its 4 Te, Ti1 shares edges with 8 Ti, and corners with 16 Ti (Ti–Te–Ti 66 to 141°). Through its 2 Te, Ti2 shares edges with 2 Ti, and corners with 12 Ti (Ti–Te–Ti 66 to 141°). That count leaves out Mn.", "The formation energy is relative to ω-Ti (lower in r²SCAN than its usual form), antiferromagnetic δ-Mn (lower in r²SCAN than its usual form) and trigonal Te.", "The relaxed crystal is itself among the listed phases, one built by analogy with a form of Zr₆MnTe₂."]}, "run_times": {"relaxation_and_ground_state": ["The learned potential PET-OMat, first guess at the structure, which DFT may not use (9 atoms): 8 s on 4 vCPUs (AMD EPYC).", "r²SCAN single point, 8 runs (9 atoms): from 14 s (396 k-points, light settings) to 52 s (672 k-points, spin-polarised) on 4 vCPUs (AMD EPYC), summing to 3.9 min.", "r²SCAN single point, 11 runs (spin-polarised): from 18 s (18 atoms, 6×6×6 k-mesh, light settings) to 3.0 min (36 atoms, 168 k-points) on 16 vCPUs, summing to 11 min.", "r²SCAN relaxation, 2 runs (spin-polarised): 22 s (9 atoms, 275 k-points, 6 steps) and 45 s (18 atoms, 165 k-points, 5 steps) on 16 vCPUs (AMD EPYC).", "r²SCAN single point, 4 runs (9 atoms, spin-polarised, light settings): from 85 s (396 k-points) to 1.7 min (432 k-points) on 4 vCPUs (AMD EPYC), summing to 6.0 min.", "r²SCAN single point with band energies (9 atoms, 672 k-points, bands at 140 k-points, spin-polarised): 24 s on 16 vCPUs (AMD EPYC).", "r²SCAN single point with density of states (9 atoms, 128 k-points, 1,024-point k-mesh for the density of states, spin-polarised): 16 s on 16 vCPUs (AMD EPYC).", "r²SCAN+SOC single point with density of states (9 atoms, 128 k-points, 1,024-point k-mesh for the density of states): 30 s on 16 vCPUs (AMD EPYC).", "Together these used 4.1 vCPU-hours."]}}